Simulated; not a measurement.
{"formula": "Sr5Mg4Ga4", "space_group": "I4/m", "property": "plasma frequency and Fermi velocity", "method": {"name": "r²SCAN", "program": "The DFT code and BoltzTraP2 26.3.1", "known_error": "In our tests on 28 metals, its plasma frequencies missed the measured ones by 13% in the median and were mostly too high, most of all in the magnets Fe and FeSn, at 1.7 and 2.6 times the measured."}, "notes": ["BoltzTraP2 interpolated the bands from 1594 irreducible k-points. The sums over the Fermi surface are at 300 K, without spin–orbit coupling. The plasma frequency is Drude's, unscreened. All electrons are taken to have one mean free path λ, which isn't calculated. Correlations that make electrons heavier are left out.", "These are the figures of the magnetic order that is given, and can change much with that order."], "caution": "The crystal's structure or ground state is in some doubt; see the notes after the results.", "structure": {"cell": {"a": 12.656, "c": 4.71}, "sites": [["Sr", "2a", 0, 0, 0], ["Sr", "8h", 0.2937, 0.3645, 0], ["Mg", "8h", 0.1053, 0.5718, 0], ["Ga", "8h", 0.0501, 0.2659, 0]], "relaxed_in": "r²SCAN", "starting_structure": "a calculated one from the Alexandria database"}, "values": {"plasma_frequency_eV": 2.69, "rms_fermi_velocity_1e5_m_per_s": 3.5, "resistivity_times_mean_free_path_1e-16_ohm_m2": 26.2, "lowest_plasma_frequency_eV": 2.12, "highest_plasma_frequency_eV": 3.56, "resistivity_times_mean_free_path_along_best_axis_1e-16_ohm_m2": 16.0, "resistivity_times_mean_free_path_along_worst_axis_1e-16_ohm_m2": 38.6, "spin_polarisation_of_current_percent": -23}, "ground_state": {"method": "r²SCAN", "program": "dft", "energy_above_hull_meV_per_atom": 43, "magnetic_order": "ferromagnetic", "kind_of_order_is_decided_in_this_method": false}, "notes_on_the_results": {"notes": ["The plasma frequency is 2.12 eV in the ab plane and 3.56 along c, with a root mean square of 2.69.", "The resistivity times λ is 38.6 × 10⁻¹⁶ Ω m² in the ab plane and 16.0 along c, with a harmonic mean of 26.2.", "The mean plasma frequency is 1.67 eV for the majority spin and 2.11 eV for the minority spin, which add in squares. In these sums the two spins have 0.24 and 0.42 states per eV and atom, with root-mean-square velocities of 3.60 and 3.44 × 10⁵ m/s. With one relaxation time, the current's spin polarisation is 23%, in favour of the minority spin.", "The remaining notes are on the crystal's structure and ground state.", "The magnetic order is undecided, since no order with opposed spins was tried. DFT often gives a metal weak moments that the real one lacks, so this one's may not be real."]}, "run_times": {"this_property": ["r²SCAN single point with band energies, 10 runs (13 atoms, 324 k-points, spin-polarised): from 26 s (bands at 34 k-points) to 85 s (bands at 574 k-points) on 16 vCPUs (AMD EPYC), summing to 9.6 min.", "BoltzTraP2, band interpolation and Boltzmann transport, 5 runs (13 atoms): from 4 s (17 bands, 34 irreducible k-points) to 27 s (19 bands, 1,594 irreducible k-points) on 4 vCPUs (AMD EPYC), summing to 49 s.", "Together these used 2.6 vCPU-hours."]}}